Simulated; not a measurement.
{"formula": "CoNi9Zn2", "space_group": "P4/mmm", "property": "orbital make-up of the electronic states", "method": {"name": "r²SCAN, with Löwdin's projections of the states", "program": "our DFT code", "known_error": "In our tests on 61 crystals, our DFT code and VASP agreed within 0.05 eV on a centre and 1 point on a share nine times in ten, but another choice of orbitals often changes a share by 10 to 60% of itself, and typically moves a centre by 0.1 eV, or by 0.3 for an early metal's d and 0.7 for a metal's p."}, "notes": ["Our DFT code projects the states on free atoms' orbitals, made orthogonal by Löwdin's method, and our own script averages over energy, so counts and shares are approximate.", "A shell's centre is the mean energy of the middle 80% of its filled states, over all its element's atoms, and its marks are the means around their 10% and 90% points. Its count includes its share of the bonds, so a formally empty shell has one too.", "In our tests against measurement (in arXiv:1505.05245 and arXiv:2007.11150), r²SCAN put the d states of Zn and Cd 1.6 to 3.2 eV too high.", "Energies are from the Fermi level, and states are counted down to −12 eV, or −17 for Zn 3d. A shell may have gaps between its marks, so its centre is a mean and needn't be a level. Weight in a distant band can pull a mark far out, and the centre too.", "Densities of states are of both spins, and are converged to about 5%, except beside narrow peaks and in dips. Those at the Fermi level are averaged over about 0.1 eV, so beside a steep edge they take in its tail.", "The rest of the states lies in shells that aren't named, such as most elements' outer s, or in no orbital, as between the atoms. Most metals' empty p shells aren't projected on, so their neighbours' counts and shares take in part of that weight.", "The remaining notes are on the crystal's structure and ground state.", "r²SCAN puts the magnetic metals Cr, Fe and Co too low in energy beside many of their compounds, so one that has been made can seem unstable, most of all where that element is among its competing phases.", "r²SCAN can give a metal moments that are too large, or that the real one lacks, and can choose the wrong order."], "structure": {"cell": {"a": 3.514, "c": 10.574}, "sites": [["Co", "1a", 0, 0, 0], ["Ni", "1c", 0.5, 0.5, 0], ["Ni", "2e", 0, 0.5, 0.5], ["Ni", "2h", 0.5, 0.5, 0.3315], ["Ni", "4i", 0, 0.5, 0.1612], ["Zn", "2g", 0, 0, 0.3325]], "relaxed_in": "r²SCAN", "starting_structure": "a calculated one from the Alexandria database"}, "values": {"filled_shells": {"Co 3d": {"electrons_per_atom": 7.6, "centre_eV": -3.34, "lower_mark_eV": -5.1, "upper_mark_eV": -1.0}, "Ni 3d": {"electrons_per_atom": 8.9, "centre_eV": -2.09, "lower_mark_eV": -4.0, "upper_mark_eV": -0.7}, "Zn 3d": {"electrons_per_atom": 10.0, "centre_eV": -7.29, "lower_mark_eV": -7.5, "upper_mark_eV": -6.5}}, "states_at_the_fermi_level_per_eV_per_atom": 0.62, "mean_states_per_eV_per_atom_in_ranges_from_the_fermi_level": {"−1.5 to 0 eV": 1.78, "−0.3 to 0 eV": 0.75, "0 to 0.3 eV": 0.8, "0 to 1.5 eV": 0.59}, "shares_at_the_fermi_level_percent": {"Ni 3d": 70, "Co 3d": 12, "Zn 3d": 1, "the rest": 18}, "states_at_the_fermi_level_per_eV_per_atom_of_its_element": {"Co 3d": 0.88, "Ni 3d": 0.58, "Zn 3d": 0.019}}, "ground_state": {"method": "r²SCAN", "program": "our DFT code", "energy_above_hull_meV_per_atom": 11, "magnetic_order": "ferromagnetic"}, "notes_on_the_results": {"notes": ["Within 1.5 eV of the Fermi level the density of states, per eV and atom and averaged over about 0.1 eV, is highest (2.71) at −1.30 eV. Within 1.5 eV of the Fermi level it is lowest (0.27) at +1.35 eV."]}, "run_times": {"this_property": ["Our DFT code, r²SCAN single point with density of states (12 atoms, 400 k-points, 2,527-point k-mesh for the density of states, spin-polarised): 65 s on 16 vCPUs (AMD EPYC)."]}}